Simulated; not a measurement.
{"formula": "Na2AgPdCl6", "space_group": "P1", "property": "relaxed structure and formation energy", "method": {"name": "r²SCAN", "program": "dft", "known_error": "On oxides and halides in our tests, it missed measured formation enthalpies by 0.07 eV per atom and volumes by 1% on average. Its competing phases and elements may have used any of our builds. Put on one zero, their energies agreed within 0.13 meV per atom in nine of ten, but about one magnetic run in fifty ended in another state."}, "notes": ["A learned potential took the relaxation's first steps, and DFT finished it. No distortion of lower symmetry was looked for, except any that an order of spins or orbitals brings, so the crystal may be unstable against one.", "The hull is built from a list of measured and predicted phases of these elements, in the same method. Most of those were relaxed by a learned potential and then loosely by DFT, which in a few left the potential's cell as it was.", "In our tests the cohesive energies of 22 transition metals missed by 0.4 eV per atom on average, and a compound carries its elements' errors in proportion.", "A label such as Na1 counts that element's sites, in the structure's order.", "The formation energy is relative to bcc Na, fcc Ag, fcc Pd (ferromagnetic in r²SCAN, unlike the real metal; the moments lower that metal by about 10 meV per Pd atom) and Cl₂ molecules.", "Our list of phases has no other structure of this formula, so none was compared.", "Its gap is called direct or indirect in the zone of the magnetic cell, which is twice as large as the crystal's primitive cell and folds its bands.", "r²SCAN can choose the wrong magnetic order, or give one to a crystal that really has none."], "caution": "Some of these results are doubtful; see the notes after them.", "values": {"formation_energy_eV_per_atom": -1.205, "energy_above_hull_meV_per_atom": 18, "cohesive_energy_eV_per_atom": 2.9, "band_gap_eV": 0.16, "gap_is_direct": false, "least_direct_gap_eV": 0.36, "density_g_per_cm3": 3.38, "volume_Å3_per_atom": 23.25, "magnetic_order": "antiferromagnetic", "kind_of_order_is_decided_in_this_method": true, "net_moment_μB_per_formula_unit": 0.0, "dimensions_of_bonding": 3, "is_polar": true, "nearest_neighbours_Å": {"Pd–Cl": 2.37, "Ag–Cl": 2.53, "Na–Cl": 2.73}, "neighbours": {"Na1 and Na2": "6 Cl at 2.73 to 2.92 Å [NaCl₆ octahedron, angles 69 to 110°]", "Ag": "6 Cl at 2.53 to 2.80 Å [AgCl₆ octahedron, uneven bonds, angles 86 to 96°]", "Pd": "6 Cl (4 at 2.37, 1 at 2.60 and 1 at 2.62 Å) [PdCl₆ octahedron, uneven bonds]", "Cl1, Cl2, Cl3, Cl4, Cl5 and Cl6": "1 Pd at 2.37 to 2.62 Å, 1 Ag at 2.53 to 2.80 Å and 2 Na at 2.73 to 2.92 Å"}, "shortest_distances_of_other_pairs_Å": {"Na–Ag": 3.53, "Na–Pd": 3.57}, "lowest_mixture_of_other_formulas": [{"formula": "Ag2PdCl6", "space_group": "Pnnm", "share_of_atoms": 0.45, "formation_energy_eV_per_atom": -0.628, "structure_is_from": "OQMD"}, {"formula": "Na2PdCl4", "space_group": "P4/ncc", "share_of_atoms": 0.35, "formation_energy_eV_per_atom": -1.488, "structure_is_from": "the Materials Project"}, {"formula": "NaCl", "space_group": "Fm-3m", "share_of_atoms": 0.2, "formation_energy_eV_per_atom": -2.098, "structure_is_from": "the Materials Project"}], "energy_above_that_mixture_meV_per_atom": 18}, "structure": {"cell": {"a": 6.661, "b": 6.731, "c": 6.975, "alpha": 63.19, "beta": 62.17, "gamma": 61.59}, "sites": [["Na", "1a", 0, 0, 0], ["Na", "1a", 0.4832, 0.4883, 0.5214], ["Ag", "1a", 0.1969, 0.1928, 0.4019], ["Pd", "1a", 0.69, 0.6888, 0.9157], ["Cl", "1a", 0.0315, 0.8111, 0.6888], ["Cl", "1a", 0.3438, 0.5749, 0.149], ["Cl", "1a", 0.4345, 0.0532, 0.666], ["Cl", "1a", 0.5751, 0.9093, 0.1578], ["Cl", "1a", 0.8122, 0.4512, 0.6874], ["Cl", "1a", 0.9209, 0.3253, 0.1817]], "relaxed_in": "r²SCAN", "before_relaxation": {"source": "a calculated one from the Alexandria database", "space_group": "P1", "cell": {"a": 6.731, "b": 6.813, "c": 7.036, "alpha": 63.19, "beta": 62.35, "gamma": 61.51}, "sites": [["Na", "1a", 0, 0, 0], ["Na", "1a", 0.4835, 0.4882, 0.5194], ["Ag", "1a", 0.1973, 0.1936, 0.3981], ["Pd", "1a", 0.6918, 0.6905, 0.9103], ["Cl", "1a", 0.0308, 0.815, 0.684], ["Cl", "1a", 0.3485, 0.574, 0.1445], ["Cl", "1a", 0.4358, 0.0505, 0.6591], ["Cl", "1a", 0.574, 0.9118, 0.1528], ["Cl", "1a", 0.8163, 0.4506, 0.6832], ["Cl", "1a", 0.925, 0.3316, 0.1755]]}}, "notes_on_the_results": {"notes": ["Through its 6 Cl, Na1 shares a face with 1 Ag, edges with 3 Pd, and corners with 6 Na (Na–Cl–Na 116 to 123°) and 3 Ag. Through its 6 Cl, Na2 shares a face with 1 Pd, edges with 3 Ag, and corners with 6 Na (Na–Cl–Na 116 to 123°) and 3 Pd. Through its 6 Cl, Ag shares a face with 1 Na, edges with 3 Na, and corners with 3 Na and 6 Pd. Through its 6 Cl, Pd shares a face with 1 Na, edges with 3 Na, and corners with 3 Na and 6 Ag.", "Against the structure on which the magnetic orders were first compared, the lowest one's relaxation shifts atoms by up to 0.04 Å.", "Without a U, the gap in r²SCAN of a compound with moments on an open d shell can be several times too narrow."]}, "run_times": {"relaxation_and_ground_state": ["The learned potential PET-MAD, first guess at the structure, which DFT may not use (10 atoms): 17 s on 4 vCPUs (Intel Xeon).", "r²SCAN single point, 2 runs (10 atoms): 9 s (100 k-points, light settings) and 16 s (48 k-points, spin-polarised) on 4 vCPUs (AMD EPYC).", "r²SCAN single point, 18 runs (spin-polarised): from 6 s (10 atoms, 80 k-points, light settings) to 2.3 min (20 atoms, 192 k-points) on 16 vCPUs, summing to 9.8 min.", "r²SCAN relaxation, 6 runs (spin-polarised): from 27 s (20 atoms, 48 k-points, 5 steps) to 2.3 min (10 atoms, 448 k-points, 5 steps) on 16 vCPUs, summing to 8.5 min.", "r²SCAN single point with band energies, 2 runs (20 atoms, 192 k-points, spin-polarised): 85 s (bands at 38 k-points) and 2.3 min (bands at 132 k-points) on 16 vCPUs (Intel Xeon).", "Together these used 5.9 vCPU-hours."]}}